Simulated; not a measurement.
{"formula": "CoBr2", "space_group": "P-3m1", "property": "the electronic and static permittivities, Born charges and optical vibrations at Γ", "method": {"name": "the dielectric response, starting from the crystal as relaxed in r²SCANh", "program": "our DFT code", "run_in": "PBEsol+U", "as_run": ["Perturbation theory here doesn't take r²SCANh with spin, so the crystal was relaxed again in PBEsol+U, with a U of 3.32 eV on Co. Its cell is then 2.7% smaller, and its gap on the k-mesh is 1.90 eV."], "in_general": "Perturbation theory gives the electronic permittivity and Born charges, without dispersion corrections. Where it can't take the ground state's functional, the crystal is relaxed in another. Harmonic vibrations give the ions' part. Against measurements, r²SCAN's electronic permittivity was typically 5% off (HSE06's 2%), at worst 31% high or 66% low, and the top frequency 3%. Across 120 crystals, r²SCAN's static permittivity was typically 4% off below 20, and 21% above. Our DFT code gives the electrons' response and force constants. A repeat uses VASP. Our own scripts take slopes where VASP gives only forces or Berry phases, impose symmetry and sum rules, find the modes, and apply Gonze and Lee's formulas.", "caveats": ["In our tests on other crystals, without a U, PBEsol's electronic permittivity was typically 10% above measurement, and more at narrow gaps."]}, "notes": ["Our DFT code calculated the response to a field and the vibrations at Γ by perturbation theory in PBEsol+U, for the relaxed crystal, in its magnetic order."], "structure": {"cell": {"a": 3.754, "c": 6.371}, "sites": [["Co", "1a", 0, 0, 0], ["Br", "2d", "1/3", "2/3", 0.2239]], "relaxed_in": "r²SCANh", "starting_structure": "a calculated one from the Materials Project"}, "values": {"electronic_permittivity": 4.5, "static_permittivity": 6.4, "refractive_index": 2.122, "birefringence": 0.346, "lowest_optical_vibration_at_Γ_in_cm⁻¹": 100, "highest_vibration_at_Γ_without_the_longitudinal_shift_in_cm⁻¹": 201, "highest_vibration_at_Γ_with_the_longitudinal_shift_in_cm⁻¹": 219}, "notes_on_the_results": {"notes": ["Perturbation theory here doesn't take r²SCANh with spin, so the crystal was relaxed again in PBEsol+U, with a U of 3.32 eV on Co. Its cell is then 2.7% smaller, and its gap on the k-mesh is 1.90 eV. In our tests on other crystals, without a U, PBEsol's electronic permittivity was typically 10% above measurement, and more at narrow gaps.", "Electronic permittivity ε∞, with the ions held: 4.98 in the plane of a and b and 3.55 along c, with a mean of 4.50. Well below the gap and above the vibrations, the mean gives a refractive index of 2.122, and the birefringence is 0.346, with the lower index for a field along c.", "Born charges in e, as means over directions: Co +1.90 (principal values +1.06, +2.32 and +2.32), Br −0.95 (principal values −1.16, −1.16 and −0.53).", "Static permittivity, with the ions free and the cell held: 7.54 in the plane of a and b and 3.97 along c, with a mean of 6.35. Of the 1.85 that the ions add to the mean, 1.71 comes from the vibration at 178 cm⁻¹ (kinetic energy 73% Co and 27% Br). The polar vibrations' mean frequency, weighted by what each adds and taken over inverse squares, is 180 cm⁻¹.", "Optical vibrations at Γ, without the longitudinal shift, in cm⁻¹: 100 (×2), 154, 178* (×2), 201*. Those marked * are infrared-active. The lowest one's kinetic energy is 100% Br, and the highest one's 73% Co and 27% Br. With the field that a long polar wave brings, the highest frequency in any direction is 219 cm⁻¹."]}, "run_times": {"this_calculation": ["Our DFT code, PBEsol+U single point, 4 runs (6 atoms, spin-polarised): from 4 s (72 k-points) to 5 s (36 k-points, light settings) on 4 vCPUs (Intel Xeon), summing to 19 s.", "Our DFT code, PBEsol+U search for the lowest filling of the orbitals, 2 runs (6 atoms, 36 k-points, spin-polarised, light settings): 4 to 16 s each on 4 vCPUs (Intel Xeon).", "Our DFT code, PBEsol+U relaxation, 2 runs (6 atoms, spin-polarised): 26 s (72 k-points, 10 steps) and 53 s (300 k-points, 4 steps) on 4 vCPUs (Intel Xeon).", "Our DFT code, PBEsol+U single point with band energies, 2 runs (6 atoms, 300 k-points, spin-polarised): 14 s (bands at 62 k-points) and 18 s (bands at 17 k-points) on 4 vCPUs (Intel Xeon).", "Our DFT code, PBEsol+U DFPT Γ-point phonons, permittivity and Born charges with their ground state (6 atoms, 144 k-points, 192-point k-mesh for the field's response in a reduced basis, spin-polarised): 6.8 min on 16 vCPUs (Intel Xeon).", "Together these used 2.0 vCPU-hours."]}}